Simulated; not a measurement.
{"formula": "Ba2CuAgAs2", "space_group": "P-6m2", "property": "relaxed structure and formation energy", "method": {"name": "r²SCAN+rVV10", "program": "dft"}, "notes": ["A learned potential took the relaxation's first steps, and DFT finished it. No distortion of lower symmetry was looked for, except any that an order of spins or orbitals brings, so the crystal may be unstable against one.", "The hull is built from a list of measured and predicted phases of these elements, in the same method. Most of those were relaxed by a learned potential and then loosely by DFT, which in a few left the potential's cell as it was.", "In our tests the cohesive energies of 22 transition metals missed by 0.4 eV per atom on average, and a compound carries its elements' errors in proportion.", "A label such as As1 counts that element's sites, in the structure's order.", "The formation energy is relative to bcc Ba, fcc Cu, fcc Ag and grey As.", "Our list of phases has no other structure of this formula, so none was compared."], "caution": "Some of these results are doubtful; see the notes after them.", "values": {"formation_energy_eV_per_atom": -0.908, "energy_above_hull_meV_per_atom": 22, "cohesive_energy_eV_per_atom": 3.89, "band_gap_eV": 0.15, "gap_is_direct": false, "least_direct_gap_eV": 0.39, "density_g_per_cm3": 6.31, "volume_Å3_per_atom": 26.13, "magnetic_order": "none", "dimensions_of_bonding": 3, "is_polar": false, "nearest_neighbours_Å": {"Ag–As": 2.59, "Cu–As": 2.59, "Ba–Cu": 3.42}, "neighbours": {"Ba": "3 Cu at 3.42 Å, 6 As (3 at 3.42 and 3 at 3.45 Å) and 3 Ag at 3.45 Å [BaAs₆ octahedron, angles 81 to 98°]", "Cu": "3 As at 2.59 Å and 6 Ba at 3.42 Å [CuAs₃ trigonal plane]", "Ag": "3 As at 2.59 Å and 6 Ba at 3.45 Å [AgAs₃ trigonal plane]", "As1": "3 Ag at 2.59 Å and 6 Ba at 3.45 Å", "As2": "3 Cu at 2.59 Å and 6 Ba at 3.42 Å"}, "lowest_mixture_of_other_formulas": [{"formula": "BaAgAs", "space_group": "P6_3/mmc", "share_of_atoms": 0.5, "formation_energy_eV_per_atom": -0.948, "structure_is_from": "the Materials Project"}, {"formula": "BaCuAs", "space_group": "P6_3/mmc", "share_of_atoms": 0.5, "formation_energy_eV_per_atom": -0.912, "structure_is_from": "the Materials Project"}], "energy_above_that_mixture_meV_per_atom": 22}, "structure": {"cell": {"a": 4.481, "c": 9.016}, "sites": [["Ba", "2g", 0, 0, 0.2475], ["Cu", "1c", "1/3", "2/3", 0], ["Ag", "1f", "2/3", "1/3", 0.5], ["As", "1d", "1/3", "2/3", 0.5], ["As", "1e", "2/3", "1/3", 0]], "relaxed_in": "r²SCAN+rVV10", "before_relaxation": {"source": "a calculated one from the Open Quantum Materials Database", "space_group": "P-6m2", "cell": {"a": 4.547, "c": 9.181}, "sites": [["Ba", "2g", 0, 0, 0.2471], ["Cu", "1c", "1/3", "2/3", 0], ["Ag", "1f", "2/3", "1/3", 0.5], ["As", "1d", "1/3", "2/3", 0.5], ["As", "1e", "2/3", "1/3", 0]]}}, "notes_on_the_results": {"notes": ["With a gap as narrow as this crystal's, r²SCAN+rVV10 can put the wrong valley lowest, as it does in Ge.", "Through its 6 As, Ba shares faces with 2 Ba, edges with 6 Ba, 3 Cu and 3 Ag, and corners with 12 Ba (Ba–As–Ba 136°), 3 Cu and 3 Ag. Through its 3 As, Cu shares edges with 6 Ba, and corners with 6 Ba and 6 Cu (Cu–As–Cu 120°). Through its 3 As, Ag shares edges with 6 Ba, and corners with 6 Ba and 6 Ag (Ag–As–Ag 120°).", "No moments survive from a start with parallel spins.", "The band gap is indirect, from Γ to M. The least direct gap lies at Γ.", "In r²SCAN+rVV10, a gap as narrow as this crystal's is often half the real one, or less."], "on_the_method": {"known_error": "On compounds with a large volume per atom in our tests, it missed measured formation enthalpies by 0.06 eV per atom and volumes by 1.7% on average. Its competing phases and elements may have used any of our builds. Put on one zero, their energies agreed within 0.13 meV per atom in nine of ten, but about one magnetic run in fifty ended in another state."}}, "run_times": {"relaxation_and_ground_state": ["The learned potential PET-MAD, first guess at the structure, which DFT may not use (6 atoms): 14 s on 4 vCPUs (Intel Xeon).", "r²SCAN+rVV10 single point, 5 runs (6 atoms): from 7 s (108 k-points, light settings) to 14 s (324 k-points) on 4 vCPUs (AMD EPYC), summing to 52 s.", "r²SCAN+rVV10 relaxation (6 atoms, 196 k-points, 5 steps): 15 s on 4 vCPUs (AMD EPYC).", "r²SCAN+rVV10 single point with band energies, 2 runs (6 atoms, 196 k-points): 10 s (bands at 8 k-points) and 17 s (bands at 77 k-points) on 4 vCPUs (AMD EPYC).", "Together these used 7.2 vCPU-minutes."]}}